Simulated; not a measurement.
{"material": "amorphous As₄₃Se₅₇", "family": "infrared chalcogenide glasses", "design": {"base": "Se", "second": "As", "second_percent": 43, "third": null, "third_percent": 0, "fourth": null, "fourth_percent": 0}, "nominal_atomic_percent": {"As": 43.0, "Se": 57.0}, "method": "One cell of this glass, which learned potentials quenched from the melt and DFT then relaxed. One cell's values scatter about the glass's. The melts were cooled under a load, which was chosen to bring six trial glasses near their measured densities. So fast a quench leaves more disorder than a real glass has, and the composition may really crystallise or unmix. VASP then calculated the cells in r²SCAN+rVV10 at one k-point, without spin. A cell counts as relaxed if no force is over 0.15 eV/Å. A learned potential proposes how the ions follow a strain or a field, and directions in which it slides are pinned. That can leave one cell's modulus a fifth too high. The moduli are Voigt's averages, an upper bound. Neighbours are counted within 0.4 Å of the sum of their covalent radii but not across four-membered rings, and their means are over the atoms. The mean bond length averages each kind of bond's median. The formation energy is from the elements' crystals and molecules, whose runs had their own cutoff and k-meshes, with no correction. The electrons' responses are plain r²SCAN's. The spectrum is of independent electrons on a finer mesh, with the empty bands raised by HSE06's shift. Tauc's line is fitted where α is 100,000 to 400,000 per cm. The index is at 1550 nm, from that spectrum alone. The index leaves out the defects' absorption, below the Tauc gap or under 0.25 eV in r²SCAN. A nearly gapless cell's index can be a fifth from the others'.", "check_against_measurements": {"summary": "Against measurements on chalcogenide films and glasses, this method's mean error, and its root-mean-square error in a change, were: density 3% low and 4% (32 cases, and 1 with no value); Young's modulus 14% low and 20% (32 cases); index 7% high and 11% (18 cases); dielectric constant κ 4% high and 24% (8 cases, and 2 with no value); Tauc gap 22% low and 29% (27 cases). Over amorphous materials of all sorts, they were 1% high and 2% for 50 bond lengths, and 1% high and 13% for 53 coordination numbers. Between like materials the Tauc gap did no better than predicting no change. There were too few cases to judge dielectric constant κ. No formation energy or thermal conductivity was compared.", "properties": {"density": {"bar": "met", "least_change_taken_as_resolved": "10%"}, "Young's modulus": {"bar": "missed, with an error in a change of 20%, against a bar of 13% and 44% for predicting no change", "least_change_taken_as_resolved": "22%"}, "refractive index": {"bar": "missed, with an error in a change of 11%, against a bar of 3.5% and 22% for predicting no change", "least_change_taken_as_resolved": "13%"}, "mean bond length": {"bar": "missed, with an error in a change of 2.7% among films, against a bar of 2% and 22% for predicting no change", "least_change_taken_as_resolved": "4%"}, "mean coordination number": {"bar": "missed, with an error in a change of 13% (15% among films), against a bar of 10% and 69% for predicting no change", "least_change_taken_as_resolved": "17%"}}, "failed": {"Tauc gap, between like materials": "an error in a change of 29%, against a bar of 9% and 24% for predicting no change"}}, "atoms_in_the_cell": {"As": 44, "Se": 58}, "density_g_per_cm3": 4.461, "youngs_modulus_gpa": 15.63, "mean_coordination": 2.431, "mean_bond_length_angstrom": 2.427, "formation_energy_ev_per_atom": -0.038, "static_dielectric_constant": 12.505, "refractive_index": 2.891, "tauc_gap_ev": 1.515, "bulk_modulus_gpa": 13.841, "shear_modulus_gpa": 5.958, "electronic_dielectric_constant": 8.043, "hse06_gap_between_levels_at_gamma_ev": 1.38, "failures": [], "structure_from_the_learned_potential": {"cubic_cell_side_angstrom": 14.243, "positions_angstrom": {"As": [[5.193, 13.585, 1.947], [0.842, 8.77, 6.479], [9.586, 2.28, 1.241], [2.482, 6.15, 9.888], [9.379, 4.792, 1.212], [7.243, 2.098, 0.444], [0.83, 12.533, 12.608], [10.306, 11.245, 11.836], [3.834, 8.441, 5.254], [5.24, 7.563, 14.165], [10.977, 6.544, 10.351], [2.589, 9.391, 1.75], [2.449, 9.519, 9.72], [8.933, 0.254, 12.65], [0.23, 0.913, 1.844], [12.789, 1.09, 6.395], [6.966, 9.468, 11.679], [11.204, 4.972, 6.841], [3.16, 4.993, 4.731], [0.502, 5.345, 13.032], [2.294, 11.822, 4.545], [11.246, 12.869, 4.585], [9.907, 1.604, 8.209], [10.864, 5.921, 4.456], [13.166, 3.639, 4.147], [6.639, 2.889, 9.178], [8.464, 13.404, 6.531], [7.395, 11.722, 0.238], [13.371, 10.549, 9.192], [4.526, 4.165, 12.012], [5.361, 5.614, 3.678], [12.817, 13.286, 13.466], [11.609, 9.209, 3.88], [1.789, 1.84, 12.737], [8.901, 8.377, 12.851], [4.88, 11.908, 8.989], [13.588, 7.577, 1.225], [5.163, 2.29, 5.08], [13.097, 13.318, 9.244], [8.393, 11.098, 8.766], [1.471, 6.276, 3.422], [3.291, 0.226, 6.864], [4.863, 5.642, 7.434], [14.021, 4.171, 10.883]], "Se": [[10.472, 13.504, 10.978], [6.964, 12.64, 9.984], [6.598, 1.287, 2.604], [14.155, 6.666, 5.21], [5.139, 14.064, 5.283], [11.344, 8.341, 1.626], [4.232, 9.748, 0.003], [6.538, 5.177, 5.759], [10.128, 11.055, 3.498], [13.371, 13.029, 1.529], [11.644, 4.302, 10.983], [7.086, 4.509, 0.534], [8.919, 2.818, 10.043], [6.408, 5.324, 9.273], [0.23, 5.81, 9.191], [4.336, 10.775, 5.317], [12.784, 6.681, 13.384], [12.162, 10.966, 13.339], [4.162, 14.197, 9.056], [0.378, 4.392, 2.386], [5.873, 2.259, 11.397], [12.857, 9.024, 7.367], [10.745, 12.638, 6.977], [5.685, 13.29, 13.821], [9.765, 6.291, 8.214], [13.987, 2.06, 14.003], [3.793, 11.091, 10.99], [0.619, 9.452, 0.328], [12.291, 1.842, 8.691], [0.341, 2.575, 5.811], [2.422, 13.988, 13.696], [11.124, 9.877, 10.022], [2.933, 3.811, 10.255], [7.515, 11.159, 6.504], [7.455, 8.954, 9.398], [9.824, 3.042, 6.29], [7.597, 7.99, 0.579], [12.435, 1.719, 2.891], [9.331, 13.212, 0.399], [0.862, 13.694, 10.456], [4.957, 8.096, 7.36], [1.72, 10.964, 7.963], [0.651, 10.074, 4.442], [3.385, 2.91, 3.536], [3.435, 3.147, 13.949], [10.471, 1.99, 13.273], [0.339, 9.48, 10.936], [2.583, 11.779, 2.168], [6.629, 11.743, 2.527], [9.188, 14.088, 4.302], [9.024, 6.23, 11.769], [9.831, 8.016, 4.964], [3.751, 2.579, 7.092], [5.481, 8.007, 3.564], [2.169, 6.859, 12.193], [0.026, 13.564, 7.151], [5.571, 7.53, 11.805], [8.925, 4.71, 3.602]]}}, "structure_relaxed_by_dft": {"cubic_cell_side_angstrom": 14.312, "positions_angstrom": {"As": [[5.116, 13.641, 1.778], [0.915, 8.862, 6.577], [9.527, 2.176, 1.216], [2.251, 6.152, 9.783], [9.462, 4.7, 1.212], [7.211, 2.113, 0.294], [1.017, 12.643, 12.735], [10.476, 11.276, 11.916], [3.912, 8.481, 5.301], [5.22, 7.581, 14.222], [11.002, 6.509, 10.472], [2.646, 9.407, 1.774], [2.582, 9.622, 9.732], [8.971, 0.165, 12.708], [0.072, 1.111, 1.862], [12.826, 1.124, 6.509], [6.957, 9.466, 11.765], [11.231, 4.996, 6.862], [3.11, 4.949, 4.77], [0.493, 5.509, 13.165], [2.307, 11.822, 4.569], [11.176, 12.97, 4.731], [9.95, 1.689, 8.355], [10.848, 5.964, 4.474], [13.195, 3.771, 4.284], [6.692, 2.922, 9.194], [8.477, 13.501, 6.739], [7.338, 11.682, 0.199], [13.526, 10.698, 9.198], [4.477, 4.256, 11.855], [5.299, 5.614, 3.715], [13.058, 13.507, 13.369], [11.564, 9.284, 3.935], [1.798, 1.939, 12.802], [8.906, 8.368, 12.93], [5.076, 11.88, 9.112], [13.564, 7.684, 1.318], [5.315, 2.246, 4.959], [13.285, 13.48, 9.433], [8.53, 11.067, 8.902], [1.453, 6.344, 3.51], [3.48, 0.127, 6.806], [4.852, 5.658, 7.416], [14.014, 4.173, 11.116]], "Se": [[10.462, 13.495, 10.972], [7.124, 12.545, 10.225], [6.595, 1.205, 2.43], [0.033, 6.607, 5.412], [5.177, 14.068, 5.084], [11.419, 8.757, 1.576], [4.283, 9.8, 0.03], [6.502, 5.03, 5.766], [10.038, 11.13, 3.714], [13.268, 13.321, 1.432], [11.628, 4.298, 11.258], [7.155, 4.518, 0.527], [8.934, 2.927, 10.168], [6.344, 5.346, 9.315], [14.271, 5.725, 9.316], [4.371, 10.84, 5.369], [12.776, 6.73, 13.555], [12.482, 11.17, 13.233], [4.611, 14.235, 8.891], [0.3, 4.47, 2.49], [5.783, 2.297, 11.365], [12.97, 9.153, 7.404], [10.775, 12.755, 7.151], [5.704, 13.285, 13.744], [9.796, 6.222, 8.319], [14.035, 2.224, 14.025], [3.8, 11.256, 11.067], [0.787, 9.238, 0.226], [12.354, 1.926, 8.808], [0.325, 2.556, 5.834], [2.523, 14.215, 13.795], [11.306, 9.895, 10.135], [2.786, 3.825, 10.187], [7.537, 11.24, 6.688], [7.562, 8.922, 9.517], [9.868, 3.041, 6.359], [7.59, 7.902, 0.565], [12.37, 1.947, 2.902], [9.359, 13.077, 0.314], [1.095, 13.647, 10.496], [5.134, 8.109, 7.345], [1.725, 11.072, 8.001], [0.703, 10.04, 4.469], [3.549, 2.992, 3.416], [3.44, 3.344, 13.892], [10.623, 1.765, 13.409], [0.414, 9.46, 10.846], [2.475, 11.784, 2.163], [6.565, 11.837, 2.476], [9.078, 14.141, 4.472], [8.957, 6.249, 11.776], [9.749, 8.033, 4.922], [3.941, 2.501, 6.989], [5.567, 8.01, 3.647], [2.109, 6.951, 12.079], [0.049, 13.722, 7.296], [5.54, 7.527, 11.861], [9.013, 4.623, 3.61]]}}, "run_times": ["melt and quench on a learned NEP in LAMMPS, and an anneal on PET-MAD-S 1.6, 6 runs (98 to 102 atoms): 964 to 1,169 s each on 4 vCPUs (AMD EPYC).", "r²SCAN+rVV10 relaxation in VASP, 6 runs (98 to 102 atoms): 335 to 1,030 s each on 16 vCPUs (AMD EPYC).", "r²SCAN response to a field in VASP, 3 runs (98 to 102 atoms): 1,243 to 3,345 s each on 16 vCPUs (AMD EPYC, Intel Xeon).", "r²SCAN+rVV10 elastic constants in VASP, 6 runs (98 to 102 atoms): 790 to 1,430 s each on 16 vCPUs (AMD EPYC).", "HSE06 levels in VASP, 4 runs (98 to 102 atoms): 122 to 321 s each on 16 vCPUs (AMD EPYC, Intel Xeon).", "r²SCAN optical spectrum in VASP, 4 runs (98 to 102 atoms): 360 to 776 s each on 16 vCPUs (AMD EPYC, Intel Xeon).", "r²SCAN+rVV10 force constants in VASP, 2 runs (102 atoms): 478 to 684 s each on 16 vCPUs (AMD EPYC).", "r²SCAN response to a field in VASP, with no result: 205 s on 16 vCPUs (AMD EPYC)."]}